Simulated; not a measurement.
{"formula": "HfRhPdZn", "space_group": "I-4m2", "property": "relaxed structure and formation energy", "method": {"name": "r²SCAN", "program": "dft", "known_error": "On alloys and other crystals with few anions or none in our tests, it missed measured formation enthalpies by 0.05 eV per atom and volumes by 1.5% on average. Its competing phases and elements may have used any of our builds. Put on one zero, their energies agreed within 0.13 meV per atom in nine of ten, but about one magnetic run in fifty ended in another state."}, "notes": ["A learned potential took the relaxation's first steps, and DFT finished it. No distortion of lower symmetry was looked for, except any that an order of spins or orbitals brings, so the crystal may be unstable against one.", "The values with spin–orbit coupling rest on a further run, with no atom moved. All the others leave it out.", "The hull is built from a list of measured and predicted phases of these elements, in the same method. Most of those were relaxed by a learned potential and then loosely by DFT, which in a few left the potential's cell as it was.", "In our tests the cohesive energies of 22 transition metals missed by 0.4 eV per atom on average, and a compound carries its elements' errors in proportion.", "The states at the Fermi level are averaged over about 0.1 eV.", "Our list of phases has no other structure of this formula, so none was compared."], "values": {"formation_energy_eV_per_atom": -0.788, "energy_above_hull_meV_per_atom": 12, "cohesive_energy_eV_per_atom": 5.13, "band_gap_eV": 0.0, "states_at_fermi_level_per_eV_per_atom": 0.29, "unenhanced_sommerfeld_coefficient_mJ_per_K2_per_mol_of_atoms": 0.68, "density_g_per_cm3": 12.17, "volume_Å3_per_atom": 15.46, "magnetic_order": "none", "formation_energy_with_spin_orbit_eV_per_atom": -0.789, "band_gap_with_spin_orbit_eV": 0.0, "states_at_fermi_level_with_spin_orbit_per_eV_per_atom": 0.29, "dimensions_of_bonding": 3, "is_polar": false, "nearest_neighbours_Å": {"Hf–Pd": 2.74, "Hf–Rh": 2.74, "Rh–Zn": 2.74}, "neighbours": {"Hf": "4 Rh at 2.74 Å, 4 Pd at 2.74 Å and 4 Zn at 2.93 Å [cuboctahedron]", "Rh": "4 Hf at 2.74 Å, 4 Zn at 2.74 Å and 4 Pd at 2.93 Å [cuboctahedron]", "Pd": "4 Hf at 2.74 Å, 4 Zn at 2.74 Å and 4 Rh at 2.93 Å [cuboctahedron]", "Zn": "4 Rh at 2.74 Å, 4 Pd at 2.74 Å and 4 Hf at 2.93 Å [cuboctahedron]"}, "lowest_mixture_of_other_formulas": [{"formula": "HfPd2Zn", "space_group": "Pmmn", "share_of_atoms": 0.5, "formation_energy_eV_per_atom": -0.699, "structure_is_from": "OQMD"}, {"formula": "HfRh2Zn", "space_group": "Fm-3m", "share_of_atoms": 0.5, "formation_energy_eV_per_atom": -0.9, "structure_is_from": "the Materials Project"}], "energy_above_that_mixture_meV_per_atom": 12}, "structure": {"cell": {"a": 4.149, "c": 7.182}, "sites": [["Hf", "2a", 0, 0, 0], ["Rh", "2c", 0, 0.5, 0.25], ["Pd", "2d", 0, 0.5, 0.75], ["Zn", "2b", 0, 0, 0.5]], "relaxed_in": "r²SCAN", "before_relaxation": {"source": "a calculated one from the Alexandria database", "space_group": "I-4m2", "cell": {"a": 4.187, "c": 7.217}, "sites": [["Hf", "2a", 0, 0, 0], ["Rh", "2c", 0, 0.5, 0.25], ["Pd", "2d", 0, 0.5, 0.75], ["Zn", "2b", 0, 0, 0.5]]}}, "notes_on_the_results": {"notes": ["The formation energy is relative to hcp Hf, fcc Rh, fcc Pd (ferromagnetic in r²SCAN, unlike the real metal; the moments lower that metal by about 10 meV per Pd atom) and hcp Zn.", "No lower state came from starting with parallel or opposed spins."]}, "run_times": {"relaxation_and_ground_state": ["The learned potential PET-MAD, first guess at the structure, which DFT may not use (4 atoms): 10 s on 4 vCPUs (AMD EPYC).", "r²SCAN single point, 8 runs: from 8 s (4 atoms, 144 k-points, spin-polarised) to 37 s (8 atoms, 300 k-points, spin-polarised, light settings) on 4 vCPUs (AMD EPYC), summing to 2.4 min.", "r²SCAN relaxation (4 atoms, 600 k-points, 5 steps): 16 s on 4 vCPUs (AMD EPYC).", "r²SCAN relaxation (4 atoms, 3,456 k-points, 5 steps): 15 s on 16 vCPUs (AMD EPYC).", "r²SCAN single point with band energies (4 atoms, 800 k-points, bands at 301 k-points): 21 s on 4 vCPUs (AMD EPYC).", "r²SCAN single point with density of states (4 atoms, 14×14×14 k-mesh): 27 s on 4 vCPUs (AMD EPYC).", "r²SCAN+SOC single point with density of states (4 atoms, 14×14×14 k-mesh): 22 s on 16 vCPUs (AMD EPYC).", "Together these used 24 vCPU-minutes."]}}